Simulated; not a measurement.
{"film": "amorphous In₂O₃ (in cells of 150 atoms)", "defect": "one added H", "series": "Added H atoms in amorphous In₂O₃ (in cells of 150 atoms), from site to site", "method": "Plane-wave PAW DFT in our DFT code, at the one k-point (¼, ¼, ¼) and at the film's own fixed lattice. r²SCAN found the structures, with the middle of a smooth cutoff at 330 eV in the searches and then at 540 eV. HSE06, DD-PBE0 and HISS are single points at those structures, at 510 eV. DD-PBE0 has 1/ε∞ = 0.238 of exact exchange, by the film's calculated ε∞, and HISS is a double range-separated hybrid. An even number of electrons was relaxed without spin, and then tested for a lower magnetic state in r²SCAN, but in the hybrids only at saddles with a narrow gap. \"HSE06, relaxed\" is no single point, but has each structure converged again in HSE06. At each charge DFT relaxed starting structures about the site, and for a full shell that stayed there a learned potential proposed more. The lowest form at the site was taken, which needn't be the lowest in the cell. Where hops were searched, it then settled, step by step, into any lower minimum that it reaches with its electrons kept, either over less than 0.2 eV or, if that minimum is no hop away, by a way no higher than its lowest hop. Values are for the settled form unless they say otherwise. H was searched throughout one sphere, of radius 3.5 Å about an O, so its forms lie at different places. At +1 it's a hydroxyl. At −1 it was searched as H⁻ on metal, and separately as a hydroxyl beside two electrons that metals trap within 4.2 Å of the H, and a level takes the lower of those in each method unless it says otherwise. That second search mostly began by drawing two metals together as the O between them made way, or by making room for a lone pair on any Sn, Sb or Ge. It had no learned potential, hops or settling, so how fast its form arises is unknown, and charge 0 wasn't started from it. A hop moves an O or H by over 1.5 Å to another site, or changes what an H is bonded to. It keeps any trapped electrons at every minimum and saddle on its way, and in r²SCAN has a barrier back of at least 0.15 eV. Its barrier is r²SCAN's highest saddle over the start, with no zero-point energy or correction for images. Where it has several, those within 0.1 eV of that one were tested too, and some lower ones, as where its prefactor is large. Its rate adds the waiting time over any of them that lengthens the wait by a quarter or more in some method. An untested one may still be the slowest. A rate is along that one way, and counts no time in any minimum but the start. A hop's end may fall further. A single hop may be undone, so these aren't the activation energies of diffusion. Climbing-image nudged elastic bands (NEBs) ran towards the likeliest neighbouring minima. A saddle was sought at each hump, and any that converged was relaxed down both sides, until saddles, or NEBs with no hump, joined the two ends, or a few rounds had run. The lowest hops found are given, with each sort of end in turn. Rates are from harmonic transition-state theory with quantum modes and no thermal expansion, times Skodje and Truhlar's tunnelling factor for a parabolic barrier. A prefactor is one saddle's rate divided by exp(−barrier/kT), so it includes the zero-point energy, which the barrier leaves out. Every method's rate has r²SCAN's prefactor, in which any other mode within 15 cm⁻¹ of zero counts as 15. The modes are the whole cell's, at the lower cutoff. Structures and charges are r²SCAN's. A metal counts as bonded to O and to H within 2.65 and 2.45 Å for In. A bond to O is broken or made if it passes that by 0.15 Å on both sides. Coordinates are in Å from the O, the vacant site, the H or the middle of two H.", "film's_making": "The film is modelled by 6 cubic and periodic cells of 150 atoms, with no surface and no hydrogen of their own. They're fully oxidised (In at +3), so no cation dopes them, and they have no carriers. A learned potential cooled each from a melt, at 30 K/ps from 1,900 to 700 K, at no pressure. 6 more of this film's cells were dropped for beginning to crystallise. r²SCAN relaxed the cells to zero pressure, though a cube keeps a shear stress, mostly of 1 to 2 GPa, and aged them: it put a vacancy (neutral, and +2) or a proton at each O, or a hydride beside each metal atom, relaxed, undid that and relaxed again, and kept forms that were over 0.04 eV lower with no O–O or metal–metal bond. A wider search can still find lower ones. A sputtered or ALD film isn't made so, and its structure may differ.", "known_errors": "A random sample of defects was repeated, across some tens of amorphous oxides of In or Sn with various other cations. At the same structures, 55 r²SCAN barriers differed in VASP by 0.04 eV (root mean square; 5% of their mean). Against the RPA at the same structures, 227 barriers differed by 14% of their mean in r²SCAN, 8% in HSE06, 7% in DD-PBE0 and 18% in HISS (root mean squares). On average r²SCAN's were 7% lower, and HISS's 7% higher. The following tests are of the same methods in amorphous In–Ga–Zn oxides, and not in this film. At 34 sites r²SCAN's search was repeated with twice the effort and another seed. Of their 50 lowest barriers, 37 stayed within 0.05 eV. The rest moved by a median of 24%, and three several-fold, mostly as the defect began in another form. At the full cutoff and with opposite finite differences, 12 hops' r²SCAN prefactors moved by 0.08 of a decade (root mean square; 20%), but the harmonic approximation itself wasn't tested. Converged again in cells eight times as large, in r²SCAN at the lower cutoff, 61 barriers moved by 0.10 eV (root mean square; 12% of their mean), and most where the defect rearranges the film widely. Nine more had saddles whose filled level lay over r²SCAN's conduction edge or within 0.3 eV of it, and at least four of those ionised. Even with their electrons kept at the defect, the nine fell by 25% on average (17% in HSE06 at those structures), and two by over 75%. ", "lab_check": "Nothing that this method gives for defects in this film has been checked against measurements. Against six measured amorphous oxides with Sn or Mg, HSE06's gaps were on average 31% too narrow, and HISS's and DD-PBE0's 12 and 15% off (root mean squares). What follows is of the same method in oxides of In, Ga and Zn alone. We found no measurement of single hops in a film, or of H⁻'s, so only H⁺'s long-range diffusion was tested. For H⁺ in crystalline In₂O₃, HSE06's diffusivity at 450 °C was 6 times the measured one, within our bar of 30 times, but its activation energy was 44% (0.21 eV) too high, which misses our bar of 25%. In amorphous InGaZnO₄, HSE06's diffusivity (a geometric mean of eight cells) was off from four measured ones by a factor of 12 (from the logarithms' root mean square), within the bar of 30, being about 12 times too low at 100 °C and 19 times too high at 400. Its activation energy was 54% (0.44 eV) over the slope through those four, which misses the bar of 25%, and the other methods' were 46 to 68% over. The search was widened after the first comparison, in which HSE06 had a factor of 14 and 61%. The four are from one study, by way of a later paper's figure, of films rich in H whose ratio we took to be 1:1:1, and don't lie on one line: deuterium's slope up to 200 °C is 0.89 eV, and H's from 300 °C is 1.29. In crystalline ZnO, where we set no bar as measured slopes disagree, HSE06's diffusivity at 300 °C was about 85 times two measured ones, which traps may lower. Models of films' anneals and transistors' drift that were built on like calculations have missed their tests against measurements.", "cell": {"atoms": "In60 O90", "side_Å": 12.61, "film's_density_g/cm³": 7.01}, "site": "cell 2, site 144, an O that was chosen at random, apart from its cell's others", "charges": [{"charge": "+1", "start": {"hydrogen_is": "a hydroxyl", "hydrogen": [{"nearest_O_Å": 0.971, "next_O_Å": 2.58, "between_those_O_Å": 3.12, "nearest_O's_metals": "In at 2.22 Å (5 O), In at 2.24 Å (6 O), In at 2.43 Å (6 O)", "Bader_charge_e": 0.56}]}, "search": "13 relaxations at neighbouring places, 39 NEBs and 42 saddles", "hops": [{"hop": "the proton moves to another O", "saddles_on_the_way": 1, "H_moves_Å": [2.91], "film's_change": {"furthest_move": "O by 0.78 Å", "move_over_0.5_Å": "1 O", "bonds_broken": "1 In–O", "bonds_made": "1 In–O"}, "saddle": {"its_unstable_mode_moves_most": "H", "hydrogen": [{"nearest_O_Å": 1.166, "next_O_Å": 1.3, "between_those_O_Å": 2.42, "nearest_O's_metals": "In at 2.11 Å (6 O), In at 2.28 Å (6 O), In at 2.29 Å (6 O)", "Bader_charge_e": 0.6}], "atoms_within_3.5_Å_of_the_moving_H_xyz": "H 0.00 0.00 0.00; O -0.94 0.12 0.68; O 0.93 -0.60 -0.67; In -0.33 -2.06 0.39; In -1.33 1.96 -0.28; In 2.59 -0.57 0.70; O -0.68 1.57 -2.20; O 1.26 -1.76 1.83; O 0.62 3.06 0.41; In 1.93 -1.10 -2.53; In -2.21 0.37 2.58; O 1.90 0.97 2.68; O -1.54 -2.84 -1.19", "imaginary_wavenumber_cm⁻¹": 869}, "end": {"hydrogen_is": "a hydroxyl", "hydrogen": [{"nearest_O_Å": 1.03, "next_O_Å": 1.53, "between_those_O_Å": 2.56, "nearest_O's_metals": "In at 2.17 Å (5 O), In at 2.22 Å (6 O), In at 2.30 Å (6 O)", "Bader_charge_e": 0.63}]}, "end_over_the_start_eV": {"r²SCAN": -0.95, "HSE06": -0.96, "DD-PBE0": -0.96, "HISS": -0.95, "HSE06, relaxed": -0.94}, "barrier_eV": {"r²SCAN": 0.42, "HSE06": 0.42, "DD-PBE0": 0.42, "HISS": 0.45, "HSE06, relaxed": 0.43}, "barrier's_range_across_methods": {"eV": 0.03, "percent_of_their_mean": 8}, "zero-point_change_eV": -0.13, "rates": {"100 °C": {"prefactor_THz": 390.0, "log10_of_the_rate_per_second": {"r²SCAN": 8.9, "HSE06": 9.0, "DD-PBE0": 8.9, "HISS": 8.5, "HSE06, relaxed": 8.8}, "range_in_decades": 0.5, "H's_rate_over_D's": 4.8}, "250 °C": {"prefactor_THz": 110.0, "log10_of_the_rate_per_second": {"r²SCAN": 9.9, "HSE06": 10.0, "DD-PBE0": 10.0, "HISS": 9.7, "HSE06, relaxed": 9.9}, "range_in_decades": 0.3, "H's_rate_over_D's": 3.1}, "400 °C": {"prefactor_THz": 56.0, "log10_of_the_rate_per_second": {"r²SCAN": 10.6, "HSE06": 10.6, "DD-PBE0": 10.6, "HISS": 10.4, "HSE06, relaxed": 10.6}, "range_in_decades": 0.3, "H's_rate_over_D's": 2.4}}}, {"hop": "the proton moves to another O", "saddles_on_the_way": 2, "at_the_highest": "H turns on its O", "H_moves_Å": [3.23], "film's_change": {"furthest_move": "In by 0.40 Å", "bonds_broken": "1 In–O"}, "saddle": {"its_unstable_mode_moves_most": "H", "hydrogen": [{"nearest_O_Å": 0.971, "next_O_Å": 2.16, "between_those_O_Å": 3.01, "nearest_O's_metals": "In at 2.14 Å (5 O), In at 2.17 Å (5 O)", "Bader_charge_e": 0.55}], "atoms_within_3.5_Å_of_the_moving_H_xyz": "H 0.00 0.00 0.00; O 0.94 -0.22 0.07; O -1.45 1.26 -0.99; In -0.78 -0.50 -1.96; In 0.84 0.88 1.89; O -1.14 0.31 1.93; O -1.67 -1.79 -0.52; In 2.32 0.75 -1.29; O 0.77 0.65 -2.71; In -1.86 -1.67 1.52; In -2.57 1.42 0.78; O 0.53 -2.41 -1.86; O 1.82 2.38 0.86; O 0.75 -2.92 1.14; In 2.08 -2.58 -0.36", "imaginary_wavenumber_cm⁻¹": 338}, "end": {"hydrogen_is": "a hydroxyl", "hydrogen": [{"nearest_O_Å": 0.991, "next_O_Å": 1.76, "between_those_O_Å": 2.74, "nearest_O's_metals": "In at 2.12 Å (5 O), In at 2.26 Å (6 O), In at 2.27 Å (5 O)", "Bader_charge_e": 0.61}]}, "end_over_the_start_eV": {"r²SCAN": -0.25, "HSE06": -0.26, "DD-PBE0": -0.26, "HISS": -0.27, "HSE06, relaxed": -0.24}, "barrier_eV": {"r²SCAN": 0.48, "HSE06": 0.43, "DD-PBE0": 0.43, "HISS": 0.41, "HSE06, relaxed": 0.44}, "barrier's_range_across_methods": {"eV": 0.07, "percent_of_their_mean": 17}, "zero-point_change_eV": -0.01, "rates": {"100 °C": {"prefactor_THz": 23.0, "log10_of_the_rate_per_second": {"r²SCAN": 6.8, "HSE06": 7.5, "DD-PBE0": 7.5, "HISS": 7.8, "HSE06, relaxed": 7.4}, "range_in_decades": 1.0, "H's_rate_over_D's": 1.3}, "250 °C": {"prefactor_THz": 23.0, "log10_of_the_rate_per_second": {"r²SCAN": 8.7, "HSE06": 9.2, "DD-PBE0": 9.2, "HISS": 9.4, "HSE06, relaxed": 9.1}, "range_in_decades": 0.7, "H's_rate_over_D's": 1.3}, "400 °C": {"prefactor_THz": 24.0, "log10_of_the_rate_per_second": {"r²SCAN": 9.8, "HSE06": 10.1, "DD-PBE0": 10.1, "HISS": 10.3, "HSE06, relaxed": 10.1}, "range_in_decades": 0.6, "H's_rate_over_D's": 1.3}}}, {"hop": "the proton moves to another O", "saddles_on_the_way": 2, "at_the_highest": "H turns on its O", "H_moves_Å": [4.01], "film's_change": {"furthest_move": "O by 0.85 Å", "move_over_0.5_Å": "1 O", "bonds_broken": "3 In–O", "bonds_made": "2 In–O"}, "saddle": {"its_unstable_mode_moves_most": "H", "hydrogen": [{"nearest_O_Å": 0.965, "next_O_Å": 2.18, "between_those_O_Å": 3.01, "nearest_O's_metals": "In at 2.10 Å (6 O), In at 2.16 Å (5 O)", "Bader_charge_e": 0.55}], "atoms_within_3.5_Å_of_the_moving_H_xyz": "H 0.00 0.00 0.00; O -0.41 0.62 0.62; O 1.86 -0.47 -1.02; In 0.93 -2.03 -0.01; In -0.35 2.32 -0.62; In -1.50 0.26 2.45; O 0.32 1.76 -2.49; O -0.44 -2.68 -1.49; O 2.30 -1.52 1.53; O -0.46 -3.08 1.15", "imaginary_wavenumber_cm⁻¹": 510}, "end": {"hydrogen_is": "a hydroxyl", "hydrogen": [{"nearest_O_Å": 0.975, "next_O_Å": 2.04, "between_those_O_Å": 2.73, "nearest_O's_metals": "In at 2.17 Å (6 O), In at 2.30 Å (6 O), In at 2.37 Å (6 O)", "Bader_charge_e": 0.6}]}, "end_over_the_start_eV": {"r²SCAN": -0.37, "HSE06": -0.38, "DD-PBE0": -0.38, "HISS": -0.38}, "barrier_eV": {"r²SCAN": 0.52, "HSE06": 0.49, "DD-PBE0": 0.5, "HISS": 0.46, "HSE06, relaxed": 0.5}, "barrier's_range_across_methods": {"eV": 0.07, "percent_of_their_mean": 13}, "zero-point_change_eV": -0.02, "other_saddles_that_slow_it": [{"over_r²SCAN's_highest_eV": {"r²SCAN": -0.01, "HSE06": 0.06, "DD-PBE0": 0.04, "HISS": 0.24}, "imaginary_wavenumber_cm⁻¹": 1378, "zero-point_change_eV": -0.13, "prefactor_THz": {"100 °C": 670.0, "250 °C": 85.0, "400 °C": 36.0}}], "rates": {"100 °C": {"prefactor_THz": 28.0, "log10_of_the_rate_per_second": {"r²SCAN": 6.4, "HSE06": 6.7, "DD-PBE0": 6.7, "HISS": 5.4, "HSE06, relaxed": 6.6}, "range_in_decades": 1.3, "H's_rate_over_D's": 1.9}, "250 °C": {"prefactor_THz": 26.0, "log10_of_the_rate_per_second": {"r²SCAN": 8.3, "HSE06": 8.4, "DD-PBE0": 8.4, "HISS": 7.2, "HSE06, relaxed": 8.3}, "range_in_decades": 1.1, "H's_rate_over_D's": 2.0}, "400 °C": {"prefactor_THz": 25.0, "log10_of_the_rate_per_second": {"r²SCAN": 9.3, "HSE06": 9.3, "DD-PBE0": 9.3, "HISS": 8.3, "HSE06, relaxed": 9.2}, "range_in_decades": 1.0, "H's_rate_over_D's": 1.9}}, "notes": ["At the end, relaxing in HSE06 led to another structure, with a move of 0.8 Å, so that has no value.", "Its rates, and H's over D's (in r²SCAN), count the other saddle given too, while the barrier and the prefactor beside them are those of r²SCAN's highest alone. A height over it is from single points at both saddles, as the search left them, with spin tested only at a narrow gap. Relaxed HSE06 takes HSE06's."]}]}, {"charge": "−1", "start": {"hydrogen_is": "H on metal", "hydrogen": [{"nearest_O_Å": 2.267, "its_metals": "In at 1.81 Å (5 O), In at 2.03 Å (5 O)", "Bader_charge_e": -0.45}]}, "search": "22 relaxations at neighbouring places, 13 NEBs and 20 saddles", "ionising": "It can give electrons to the conduction band, as it becomes a hydroxyl. In r²SCAN the lowest such way found has its top 0.41 eV over the start. That is only an upper bound, and has no rate, since the band lies well over its true edge at this k-point. That way is lower than any hop that was found at this charge, so in r²SCAN it would probably ionise first.", "hops": [{"hop": "H moves among the metals", "saddles_on_the_way": 1, "H_moves_Å": [2.89], "film's_change": {"furthest_move": "O by 1.65 Å", "move_over_0.5_Å": "1 O", "bonds_broken": "2 In–O", "bonds_made": "2 In–O"}, "saddle": {"its_unstable_mode_moves_most": "H", "hydrogen": [{"nearest_O_Å": 2.224, "its_metals": "In at 1.91 Å (5 O), In at 1.91 Å (5 O), In at 2.17 Å (5 O)", "Bader_charge_e": -0.46}], "atoms_within_3.5_Å_of_the_moving_H_xyz": "H 0.00 0.00 0.00; In -0.69 -1.27 1.24; In 0.31 -0.30 -1.86; In 0.48 1.81 1.10; O 0.77 1.74 -1.15; O 0.82 0.01 2.09; O -1.38 -1.50 -1.05; O -2.58 -0.20 1.27; O 1.37 -2.11 -1.69; In -3.07 -0.10 -0.85; O -2.36 1.78 -1.47; O 0.28 -3.17 1.18", "imaginary_wavenumber_cm⁻¹": 307}, "end": {"hydrogen_is": "H on metal", "hydrogen": [{"nearest_O_Å": 2.19, "its_metals": "In at 1.73 Å (4 O), In at 1.91 Å (5 O)", "Bader_charge_e": -0.38}]}, "end_over_the_start_eV": {"r²SCAN": -0.01, "HSE06": 0.08, "DD-PBE0": 0.07, "HISS": 0.18}, "barrier_eV": {"r²SCAN": 1.26, "HSE06": 1.31, "DD-PBE0": 1.31, "HISS": 1.44, "HSE06, relaxed": 1.32}, "barrier's_range_across_methods": {"eV": 0.18, "percent_of_their_mean": 14}, "zero-point_change_eV": -0.05, "rates": {"100 °C": {"prefactor_THz": 58.0, "log10_of_the_rate_per_second": {"r²SCAN": -3.3, "HSE06": -3.9, "DD-PBE0": -3.9, "HISS": -5.7, "HSE06, relaxed": -4.0}, "range_in_decades": 2.4, "H's_rate_over_D's": 1.4}, "250 °C": {"prefactor_THz": 50.0, "log10_of_the_rate_per_second": {"r²SCAN": 1.5, "HSE06": 1.1, "DD-PBE0": 1.1, "HISS": -0.2, "HSE06, relaxed": 1.0}, "range_in_decades": 1.7, "H's_rate_over_D's": 1.3}, "400 °C": {"prefactor_THz": 47.0, "log10_of_the_rate_per_second": {"r²SCAN": 4.2, "HSE06": 3.9, "DD-PBE0": 3.9, "HISS": 2.9, "HSE06, relaxed": 3.8}, "range_in_decades": 1.3, "H's_rate_over_D's": 1.3}}, "notes": ["At the end, relaxing in HSE06 led to another structure, with a move of 1.5 Å, so that has no value."]}, {"hop": "H moves among the metals", "saddles_on_the_way": 1, "H_moves_Å": [4.07], "film's_change": {"furthest_move": "O by 1.32 Å", "move_over_0.5_Å": "3 O", "bonds_broken": "2 In–O", "bonds_made": "1 In–O"}, "saddle": {"its_unstable_mode_moves_most": "H", "hydrogen": [{"nearest_O_Å": 2.152, "its_metals": "In at 1.76 Å (5 O), In at 2.06 Å (5 O), In at 2.40 Å (5 O)", "Bader_charge_e": -0.37}], "atoms_within_3.5_Å_of_the_moving_H_xyz": "H 0.00 0.00 0.00; In 1.39 0.94 -0.52; In -1.32 -0.95 -1.27; O -1.97 0.81 -0.34; O -0.85 -0.89 1.84; O 0.82 -0.60 -2.07; In -1.31 1.12 1.67; O 0.84 1.33 1.90; O 2.26 -0.82 0.61; In 1.16 -0.71 2.54; In 1.26 -2.71 0.19; O -0.36 -2.83 -1.11; O 1.21 2.72 -1.64", "imaginary_wavenumber_cm⁻¹": 132}, "end": {"hydrogen_is": "H on metal", "hydrogen": [{"nearest_O_Å": 2.465, "its_metals": "In at 1.83 Å (5 O), In at 2.45 Å (5 O)", "Bader_charge_e": -0.48}]}, "end_over_the_start_eV": {"r²SCAN": -0.09, "HSE06": -0.03, "DD-PBE0": -0.04, "HISS": 0.0, "HSE06, relaxed": -0.06}, "barrier_eV": {"r²SCAN": 1.35, "HSE06": 1.27, "DD-PBE0": 1.28, "HISS": 1.29, "HSE06, relaxed": 1.26}, "barrier's_range_across_methods": {"eV": 0.09, "percent_of_their_mean": 7}, "zero-point_change_eV": -0.01, "rates": {"100 °C": {"prefactor_THz": 52.0, "log10_of_the_rate_per_second": {"HSE06": -3.4, "DD-PBE0": -3.5, "HISS": -3.7, "HSE06, relaxed": -3.3}, "range_in_decades": 0.4, "H's_rate_over_D's": 1.0}, "250 °C": {"prefactor_THz": 57.0, "log10_of_the_rate_per_second": {"HSE06": 1.5, "DD-PBE0": 1.5, "HISS": 1.3, "HSE06, relaxed": 1.6}, "range_in_decades": 0.3, "H's_rate_over_D's": 1.0}, "400 °C": {"prefactor_THz": 59.0, "log10_of_the_rate_per_second": {"HSE06": 4.3, "DD-PBE0": 4.2, "HISS": 4.1, "HSE06, relaxed": 4.4}, "range_in_decades": 0.2, "H's_rate_over_D's": 1.0}}, "notes": ["At the saddle, in r²SCAN, the highest filled level lies over the conduction edge or within 0.3 eV of it, so in a larger cell the band may take its electrons."]}]}], "note_on_the_runs": "A run of rough relaxations has up to four, with the time of all and the steps of the longest.", "run_times": ["rough r²SCAN relaxations of a search, in our DFT code, 10 runs (151 atoms): 147 to 1,070 s each on 4 vCPUs (AMD EPYC, Intel Xeon).", "rough r²SCAN bands, with their saddles and descents, in our DFT code, 52 runs (151 atoms): 229 to 5,533 s each on 4 vCPUs (AMD EPYC, Intel Xeon).", "r²SCAN saddle search and single point, in our DFT code, 6 runs (151 atoms): 183 to 600 s each on 8 vCPUs (AMD EPYC, Intel Xeon).", "single points in HSE06, DD-PBE0, HISS, with the search for lower states, in our DFT code, 9 runs (151 atoms): 599 to 1,678 s each on 16 vCPUs (AMD EPYC, Intel Xeon).", "HSE06 saddle search and single point, in our DFT code, 5 runs (151 atoms): 775 to 1,184 s each on 16 vCPUs (AMD EPYC, Intel Xeon).", "r²SCAN relaxation and single point, in our DFT code, 5 runs (151 atoms): 132 to 566 s each on 8 vCPUs (AMD EPYC, Intel Xeon).", "HSE06 relaxation and single point, in our DFT code, 5 runs (151 atoms): 331 to 582 s each on 16 vCPUs (AMD EPYC).", "the whole cell's rough r²SCAN force constants, by finite differences, in our DFT code, 9 runs (151 atoms): 154 to 218 s each on one H100.", "single points in HSE06, DD-PBE0, HISS, with the search for lower states, in our DFT code (151 atoms): 1,349 s on 32 vCPUs (AMD EPYC).", "single points in r²SCAN, HSE06, DD-PBE0, HISS, with the search for lower states, in our DFT code, 4 runs (151 atoms): 36 to 93 s each on one H100."]}